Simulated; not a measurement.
{"formula": "Tl3InBr4", "space_group": "I4/mmm", "property": "spin–orbit splittings at the band edges", "method": {"name": "r²SCAN with spin–orbit coupling", "program": "dft", "known_error": "In our tests on 11 semiconductors with no atom heavier than tellurium, r²SCAN's split-off energies were typically 5% under the measured ones (in Carrier and Wei, arXiv:cond-mat/0403409), while its gaps are usually too narrow, and its spin splittings have had only one test against measurement (Sakano et al., arXiv:1205.3005)."}, "notes": ["The bands, and so the gap, were made self-consistent with spin–orbit coupling, with no atom moved.", "The crystal has an inversion, which with time reversal keeps every level twofold, so no band's spins are split.", "Coordinates of k are in the reciprocal axes of the conventional cell.", "The remaining notes are on the crystal's structure and ground state.", "Without spin–orbit coupling, the gap in r²SCAN+rVV10 of a halide of Tl or Pb is typically about 10% too narrow.", "With spin–orbit coupling a gap in r²SCAN+rVV10 is usually too narrow, so it needn't be nearer the real one than the gap without."], "values": {"r²SCAN_gap_without_the_coupling_eV": 1.63, "r²SCAN_gap_with_the_coupling_eV": 1.4, "valence_top_at": "zone-boundary point k = (0.5, 0.5, 0)", "conduction_bottom_at": "zone-boundary point k = (0.5, 0.5, 0)", "valence_spin_splitting_meV": 0, "valence_spin_splitting_coefficient_α_eV_Å": 0, "conduction_spin_splitting_meV": 0, "conduction_spin_splitting_coefficient_α_eV_Å": 0}, "structure": {"cell": {"a": 6.59, "c": 13.178}, "sites": [["Tl", "2a", 0, 0, 0], ["Tl", "4d", 0, 0.5, 0.25], ["In", "2b", 0, 0, 0.5], ["Br", "4c", 0, 0.5, 0], ["Br", "4e", 0, 0, 0.2512]], "relaxed_in": "r²SCAN+rVV10", "starting_structure": "a calculated one from the Alexandria database"}, "ground_state": {"method": "r²SCAN+rVV10", "program": "dft", "energy_above_hull_meV_per_atom": 44, "magnetic_order": "none"}, "notes_on_the_results": {"notes": ["Without the coupling, neither edge is a threefold level that lies clear of the other bands, so no split-off energy is given."]}, "run_times": {"this_property": ["r²SCAN single point, 2 runs (8 atoms): 3 s (32 k-points) and 10 s (147 k-points) on 4 vCPUs.", "r²SCAN single point with band energies, 2 runs (8 atoms, 32 k-points): 4 s (bands at 11 k-points) and 12 s (bands at 40 k-points) on 4 vCPUs.", "r²SCAN+SOC single point with band energies (8 atoms, 32 k-points, with a search for the band edges over many further k-points): 14 s on 16 vCPUs (AMD EPYC).", "Together these used 5.7 vCPU-minutes."]}}